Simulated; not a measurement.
{"formula": "SrGa2Al", "space_group": "Pnma", "property": "orbital make-up of the electronic states", "method": {"name": "r²SCAN, with Löwdin's projections of the states", "program": "our DFT code", "known_error": "In our tests on 61 crystals, our DFT code and VASP agreed within 0.05 eV on a centre and 1 point on a share nine times in ten, but another choice of orbitals often changes a share by 10 to 60% of itself, and typically moves a centre by 0.1 eV, or by 0.3 for an early metal's d and 0.7 for a metal's p."}, "notes": ["Our DFT code projects the states on free atoms' orbitals, made orthogonal by Löwdin's method, and our own script averages over energy, so counts and shares are approximate.", "A shell's centre is the mean energy of the middle 80% of its filled states, over all its element's atoms, and its marks are the means around their 10% and 90% points. Its count includes its share of the bonds, so a formally empty shell has one too.", "Energies are from the Fermi level, and states are counted down to −17 eV. A shell may have gaps between its marks, so its centre is a mean and needn't be a level. Weight in a distant band can pull a mark far out, and the centre too.", "Densities of states are of both spins, and are converged to about 5%, except beside narrow peaks and in dips. Those at the Fermi level are averaged over about 0.1 eV, so beside a steep edge they take in its tail.", "The rest of the states lies in shells that aren't named, such as most elements' outer s, or in no orbital, as between the atoms. Most metals' empty p shells aren't projected on, so their neighbours' counts and shares take in part of that weight.", "The empty d shell of Sr is projected on for the shares, and not for the counts.", "The d shell of Sr is wide enough to take in part of the neighbours' states, so its weight at the Fermi level can be too high."], "values": {"filled_shells": {"Ga 4s": {"electrons_per_atom": 1.1, "centre_eV": -6.38, "lower_mark_eV": -9.1, "upper_mark_eV": -2.4}, "Ga 4p": {"electrons_per_atom": 2.5, "centre_eV": -2.51, "lower_mark_eV": -6.7, "upper_mark_eV": -0.5}, "Al 3p": {"electrons_per_atom": 2.1, "centre_eV": -3.18, "lower_mark_eV": -8.1, "upper_mark_eV": -0.7}}, "states_at_the_fermi_level_per_eV_per_atom": 0.27, "mean_states_per_eV_per_atom_in_ranges_from_the_fermi_level": {"−1.5 to 0 eV": 0.49, "−0.3 to 0 eV": 0.39, "0 to 0.3 eV": 0.2, "0 to 1.5 eV": 0.22}, "shares_at_the_fermi_level_percent": {"Ga 4p": 54, "Sr 4d": 21, "Al 3p": 17, "Ga 4s": 3, "the rest": 5}, "states_at_the_fermi_level_per_eV_per_atom_of_its_element": {"Sr 4d": 0.23, "Ga 4s": 0.018, "Ga 4p": 0.29, "Al 3p": 0.19}}, "structure": {"cell": {"a": 7.578, "b": 4.195, "c": 11.474}, "sites": [["Sr", "4c", 0.1272, 0.25, 0.1361], ["Ga", "4c", 0.0413, 0.25, 0.6572], ["Ga", "4c", 0.2019, 0.25, 0.8511], ["Al", "4c", 0.1344, 0.25, 0.4382]], "relaxed_in": "r²SCAN", "starting_structure": "a calculated one from the Alexandria database"}, "ground_state": {"method": "r²SCAN", "program": "our DFT code", "energy_above_hull_meV_per_atom": 12, "magnetic_order": "none"}, "notes_on_the_results": {"notes": ["Within 1.5 eV of the Fermi level the density of states, per eV and atom and averaged over about 0.1 eV, is highest (0.63) at −1.35 eV. It stays above half of that from −2.68 to −0.08 eV, which reaches beyond those 1.5 eV. Within 1.5 eV of the Fermi level it is lowest (0.18) at +0.20 eV."]}, "run_times": {"this_property": ["Our DFT code, r²SCAN single point with density of states, 2 runs (16 atoms, 135 k-points, 864-point k-mesh for the density of states): 33 to 54 s each on 16 vCPUs (AMD EPYC).", "Of these, the runs added for the analysis of the shells (methods run: r²SCAN) used 14 vCPU-minutes.", "Of these, the runs added for the analysis of the Fermi level (methods run: r²SCAN) used 8.8 vCPU-minutes.", "A calculation may also rest on runs that weren't added for it."]}}